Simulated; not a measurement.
{"film": "amorphous In–Ga oxide (In:Ga = 2:1)", "defect": "none", "method": "Plane-wave PAW DFT in VASP 6.6.1, with the potentials In_d, Ga_d_GW, Zn, O and H, at 450 eV, in a periodic amorphous cell of about 72 metal atoms, made self-consistent at the one k-point (¼, ¼, ¼). Each run begins with a rough one in PBEsol, which in a charged cell gives a BRMIX warning, as it starts from neutral atoms. Every run is a single point at a structure that r²SCAN relaxed in our DFT code, in a cell that a learned potential had quenched. r²SCAN and LAK are meta-GGAs, and HSE06 is a screened hybrid. A quadrupole coupling, as NMR sees it, is C_Q = eQV_zz/h, where V_zz is the largest principal value in size of the electric field gradient at the nucleus, with the atoms at rest and no spin. η is that tensor's asymmetry, from 0 to 1, and near 1 the sign of C_Q means little. Q is 2.85783 for ²H, −25.58 for ¹⁷O, 772 for ¹¹⁵In, 107 for ⁷¹Ga and 122 for ⁶⁷Zn, in mb (Pyykkö, Mol. Phys. 116, 1328, 2018), the last good to 8%. The cores are frozen, so their polarisation is left out. Semicore r²SCAN frees the s and p shells under the metals' d shells, with their _sv_GW potentials at 520 eV. In, Ga and Zn count as bonded to O within 2.65, 2.35 and 2.5 Å, and to H within 2.45, 2.2 and 2.25, and H to O within 1.3.", "film's_making": "The film is modelled by 8 cubic, periodic and stoichiometric cells of 180 atoms, with no surface and no hydrogen of their own. A learned potential cooled each from a melt, at 10 K/ps from 1,900 to 700 K, at no pressure. r²SCAN relaxed the cells to zero pressure, though a cube keeps a shear stress of about 1 GPa, and aged them: it put a vacancy (neutral, and +2) or a proton at each O, or a hydride beside each metal atom, relaxed, undid that and relaxed again, and kept any form that was over 0.04 eV lower with no O–O or metal–metal bond. A wider search can still find lower ones. A sputtered or ALD film isn't made so, and its structure may differ.", "known_errors": "Against PySCF's r²SCAN with all electrons in 11 small molecules, the gradients at In, Ga and Zn were on average 10 to 12% too small with the usual potentials, and 2 to 4% with semicore ones, which free the next s and p shells. With either they were about 4% too small at O, and 3% too large at H. In four cells of amorphous InGaZnO₄, semicore potentials raised In's by 10%, Ga's by 9% and Zn's by 4%. No value here is corrected for that. In five defects' cells with the usual potentials, a cutoff of 600 eV or four k-points moved an element's in r²SCAN by under 1% on average. No larger cell was tried, and no second code has repeated a film.", "lab_check": "Against seven measured couplings of Zn, Ga and O in crystalline oxides and hydroxides, r²SCAN's median miss was 20%, which misses our bar of 15%, LAK's 20% and HSE06's 18%. r²SCAN's were 20 to 26% too small at three Ga, 43% at the one Zn, and up to 17% too large at three O. With semicore potentials, which we tried afterwards, its median miss was 18%. We found none at In or H, or in a film.", "series": "Quadrupole couplings: perfect cells of amorphous In–Ga oxide (In:Ga = 2:1)", "cell": {"name": "cell 2", "atoms": "In48 Ga24 O108", "side_Å": 13.15, "film's_density_g/cm³": 6.44}, "¹¹⁵In": {"columns": "the atom (and its neighbours), its shortest and longest bonds in Å, C_Q in MHz in r²SCAN, LAK, HSE06 and semicore r²SCAN, and η in r²SCAN", "rows": ["0 (7 O) 2.06 2.44 -275 -275 -290 -287 0.81", "1 (4 O) 2.04 2.16 268 265 282 283 0.41", "2 (4 O) 2.03 2.13 -199 -197 -211 -211 0.46", "3 (5 O) 2.11 2.24 -186 -184 -196 -207 0.97", "4 (6 O) 2.05 2.45 328 325 342 357 0.42", "5 (6 O) 2.08 2.35 197 196 206 216 0.34", "6 (5 O) 2.03 2.16 287 284 300 316 0.32", "7 (5 O) 2.06 2.26 290 286 305 317 0.99", "8 (6 O) 2.00 2.46 -303 -302 -321 -323 0.78", "9 (6 O) 2.14 2.35 241 238 254 258 0.30", "10 (5 O) 2.09 2.52 -218 -216 -231 -231 0.80", "11 (5 O) 2.05 2.22 -309 -307 -326 -337 0.74", "12 (6 O) 2.07 2.23 -159 -159 -168 176 0.95", "13 (6 O) 2.08 2.35 196 195 207 217 0.85", "14 (6 O) 2.12 2.24 136 135 142 155 0.95", "15 (4 O) 2.07 2.12 -171 -169 -181 -203 0.95", "16 (6 O) 2.10 2.25 143 142 151 160 0.71", "17 (6 O) 2.10 2.45 -169 -168 -180 -193 0.69", "18 (6 O) 2.05 2.44 -216 -215 -228 -240 0.84", "19 (5 O) 2.03 2.19 160 158 167 173 0.39", "20 (6 O) 2.10 2.39 212 212 221 227 0.82", "21 (6 O) 2.08 2.25 -160 -160 -168 -171 0.41", "22 (6 O) 2.10 2.56 103 103 107 112 0.58", "23 (7 O) 2.11 2.64 -176 -174 -185 -174 0.14", "24 (6 O) 2.08 2.50 237 234 248 258 0.76", "25 (6 O) 2.02 2.62 257 255 268 275 0.32", "26 (6 O) 2.06 2.35 109 109 116 116 0.64", "27 (6 O) 2.14 2.21 -91 -90 -96 -100 0.88", "28 (7 O) 2.07 2.46 -289 -288 -303 -298 0.36", "29 (6 O) 2.14 2.45 -177 -175 -186 -202 0.94", "30 (5 O) 2.06 2.22 203 201 213 212 0.30", "31 (6 O) 2.07 2.25 -244 -244 -257 -264 0.25", "32 (7 O) 2.17 2.42 -184 -182 -194 -192 0.75", "33 (6 O) 2.10 2.38 -227 -226 -240 -244 0.10", "34 (6 O) 2.11 2.32 -171 -169 -181 -180 0.43", "35 (6 O) 2.08 2.30 -157 -156 -166 -157 0.90", "36 (6 O) 2.10 2.29 132 132 138 151 0.97", "37 (5 O) 2.05 2.13 250 248 265 274 0.60", "38 (5 O) 2.05 2.60 185 183 193 201 0.48", "39 (6 O) 2.05 2.60 -352 -351 -371 -374 0.69", "40 (6 O) 2.05 2.59 -193 -192 -204 -206 0.81", "41 (6 O) 2.08 2.27 -192 -191 -201 -194 0.28", "42 (6 O) 2.08 2.29 196 195 209 212 0.88", "43 (5 O) 2.06 2.20 177 175 186 199 0.56", "44 (6 O) 2.11 2.44 -234 -232 -245 -250 0.57", "45 (5 O) 2.05 2.39 -271 -268 -286 -302 0.91", "46 (6 O) 2.14 2.44 202 200 210 219 0.96", "47 (6 O) 2.11 2.18 116 114 122 134 0.69"], "mean_size_of_C_Q_MHz": {"all": {"r²SCAN": 207, "LAK": 206, "HSE06": 218, "semicore r²SCAN": 224}, "the 3 with 4 O": {"r²SCAN": 213, "LAK": 210, "HSE06": 225, "semicore r²SCAN": 232}, "the 11 with 5 O": {"r²SCAN": 231, "LAK": 228, "HSE06": 243, "semicore r²SCAN": 252}, "the 30 with 6 O": {"r²SCAN": 195, "LAK": 194, "HSE06": 205, "semicore r²SCAN": 211}, "the 4 with 7 O": {"r²SCAN": 231, "LAK": 230, "HSE06": 243, "semicore r²SCAN": 238}}}, "⁷¹Ga": {"columns": "the atom (and its neighbours), its shortest and longest bonds in Å, C_Q in MHz in r²SCAN, LAK, HSE06 and semicore r²SCAN, and η in r²SCAN", "rows": ["48 (5 O) 1.93 2.00 15.2 15.4 15.8 16.8 0.87", "49 (5 O) 1.86 2.27 -15.4 -15.5 -16.0 -17.2 0.31", "50 (5 O) 1.86 2.04 8.1 8.0 8.3 9.3 0.37", "51 (4 O) 1.84 1.92 13.6 13.7 14.1 15.0 0.44", "52 (4 O) 1.83 1.86 -11.8 -11.8 -12.3 -13.3 0.65", "53 (6 O) 1.91 2.12 17.1 17.4 17.5 18.8 0.92", "54 (6 O) 1.94 2.11 17.4 17.6 18.0 18.4 0.64", "55 (4 O) 1.81 1.89 -16.2 -16.4 -17.0 -17.9 0.87", "56 (5 O) 1.84 2.00 9.7 9.8 10.2 10.2 0.63", "57 (5 O) 1.90 2.23 9.5 9.6 9.9 10.6 0.70", "58 (4 O) 1.82 1.95 25.5 25.6 26.4 27.0 0.25", "59 (6 O) 1.90 2.14 23.2 23.4 23.8 25.2 0.74", "60 (5 O) 1.87 2.32 22.2 22.4 23.0 24.3 0.67", "61 (4 O) 1.81 1.86 12.7 12.8 13.2 13.6 0.74", "62 (5 O) 1.86 2.03 19.2 19.3 19.8 20.7 0.65", "63 (4 O) 1.83 1.93 -16.4 -16.5 -17.2 -17.9 0.91", "64 (4 O) 1.81 1.88 13.9 14.0 14.4 14.7 0.60", "65 (5 O) 1.88 2.02 7.0 6.8 7.2 7.2 0.96", "66 (4 O) 1.84 1.95 26.7 26.9 27.7 29.1 0.26", "67 (4 O) 1.81 1.88 30.5 30.4 31.4 33.1 0.26", "68 (6 O) 1.90 2.13 8.7 8.8 9.1 9.4 0.47", "69 (4 O) 1.82 1.90 16.6 16.7 16.9 17.5 0.83", "70 (5 O) 1.86 2.00 9.1 9.0 9.4 10.0 0.54", "71 (5 O) 1.90 2.04 19.1 19.3 19.9 21.0 0.67"], "mean_size_of_C_Q_MHz": {"all": {"r²SCAN": 16.0, "LAK": 16.1, "HSE06": 16.6, "semicore r²SCAN": 17.4}, "the 10 with 4 O": {"r²SCAN": 18.4, "LAK": 18.5, "HSE06": 19.0, "semicore r²SCAN": 19.9}, "the 10 with 5 O": {"r²SCAN": 13.5, "LAK": 13.5, "HSE06": 14.0, "semicore r²SCAN": 14.7}, "the 4 with 6 O": {"r²SCAN": 16.6, "LAK": 16.8, "HSE06": 17.1, "semicore r²SCAN": 18.0}}}, "¹⁷O": {"columns": "the atom (and its neighbours), its shortest and longest bonds in Å, C_Q in MHz in r²SCAN, LAK, HSE06 and semicore r²SCAN, and η in r²SCAN", "rows": ["72 (InGa2) 1.86 2.05 5.57 5.19 5.79 5.58 0.36", "73 (In3Ga) 2.04 2.26 -1.65 -1.54 -1.76 -1.64 0.65", "74 (In2Ga) 1.89 2.16 4.95 4.65 5.16 4.96 0.25", "75 (In3) 2.09 2.14 -3.04 -2.82 -3.24 -3.01 0.86", "76 (In2Ga) 1.85 2.22 5.79 5.35 6.09 5.79 0.15", "77 (In4) 2.08 2.32 -2.12 -1.86 -2.30 -2.09 0.65", "78 (In3Ga) 1.96 2.27 -2.40 -2.31 -2.51 -2.40 0.48", "79 (InGa2) 1.84 2.13 5.47 5.03 5.74 5.48 0.13", "80 (In3Ga) 1.88 2.26 -1.94 -1.85 -2.00 -1.95 0.43", "81 (In2Ga2) 1.83 2.50 -3.13 -2.98 -3.22 -3.13 0.16", "82 (In2Ga2) 1.92 2.26 1.77 1.70 1.83 1.77 0.65", "83 (In2Ga) 1.85 2.25 -2.42 -2.38 -2.46 -2.42 0.84", "84 (In3Ga) 1.96 2.42 3.62 3.41 3.76 3.60 0.13", "85 (In2Ga) 1.98 2.14 4.23 3.91 4.43 4.23 0.41", "86 (In3Ga) 1.93 2.29 1.36 1.25 1.45 1.35 0.78", "87 (In3Ga) 2.00 2.27 -1.92 -1.78 -2.05 -1.90 0.54", "88 (InGa3) 1.95 2.27 -2.47 -2.35 -2.56 -2.46 0.85", "89 (In2Ga2) 2.03 2.21 -2.94 -2.80 -3.02 -2.94 0.91", "90 (In3Ga) 1.97 2.25 2.28 2.22 2.29 2.28 0.58", "91 (In2Ga) 1.85 2.15 4.37 4.10 4.55 4.35 0.18", "92 (In2Ga2) 1.94 2.23 1.11 1.03 1.19 1.11 0.91", "93 (In3Ga) 2.11 2.22 -1.96 -1.93 -1.99 -1.96 0.72", "94 (In3Ga) 1.94 2.42 -1.28 -1.20 -1.35 -1.28 0.25", "95 (In3) 2.06 2.17 4.31 4.01 4.52 4.30 0.67", "96 (In3) 2.05 2.10 5.34 4.92 5.64 5.35 0.48", "97 (In3) 2.07 2.10 3.20 2.87 3.46 3.18 0.52", "98 (In4) 2.05 2.43 -3.19 -3.01 -3.34 -3.16 0.85", "99 (In4) 2.03 2.37 2.84 2.67 2.95 2.82 0.82", "100 (Ga3) 1.90 1.97 5.03 4.77 5.20 5.05 0.30", "101 (In2Ga) 1.83 2.11 4.45 4.05 4.73 4.45 0.46", "102 (In2Ga2) 1.87 2.62 -3.17 -3.10 -3.20 -3.18 0.53", "103 (In4) 2.08 2.46 3.24 3.10 3.33 3.23 0.43", "104 (InGa2) 1.89 2.15 4.33 4.01 4.56 4.34 0.54", "105 (InGa2) 1.83 2.16 3.30 3.11 3.44 3.31 0.82", "106 (In3) 2.00 2.10 5.54 5.16 5.78 5.53 0.58", "107 (In3Ga) 2.13 2.23 2.70 2.47 2.90 2.71 0.08", "108 (In4) 2.12 2.30 -2.02 -1.88 -2.11 -2.00 0.83", "109 (In2Ga2) 1.82 2.22 -2.54 -2.39 -2.63 -2.54 0.19", "110 (In2Ga) 1.81 2.20 -3.86 -3.66 -4.02 -3.86 0.82", "111 (In3) 2.08 2.11 4.20 3.88 4.45 4.18 0.45", "112 (In2Ga) 1.90 2.17 2.22 2.09 2.30 2.20 0.69", "113 (InGa2) 1.93 2.05 5.77 5.38 5.99 5.77 0.20", "114 (In2Ga2) 1.90 2.46 -3.92 -3.84 -3.97 -3.92 0.59", "115 (In4) 2.12 2.27 2.60 2.40 2.76 2.60 0.39", "116 (In3Ga) 1.88 2.35 -1.64 -1.54 -1.74 -1.66 0.28", "117 (In3Ga) 2.00 2.44 3.21 2.98 3.32 3.19 0.78", "118 (In4) 2.07 2.28 -1.80 -1.57 -1.95 -1.77 0.27", "119 (In3) 2.05 2.14 2.32 2.16 2.43 2.32 0.70", "120 (In2Ga) 1.88 2.14 5.98 5.56 6.22 5.98 0.28", "121 (In3Ga) 2.09 2.32 1.37 1.21 1.47 1.37 0.62", "122 (In4) 2.17 2.22 2.09 1.96 2.20 2.08 0.66", "123 (In2Ga) 1.84 2.18 5.75 5.35 5.99 5.76 0.68", "124 (In3Ga) 2.07 2.23 -2.15 -1.96 -2.34 -2.13 0.70", "125 (In4Ga) 1.93 2.56 -0.71 -0.74 0.72 -0.71 0.94", "126 (In2Ga) 1.81 2.19 6.17 5.82 6.39 6.17 0.49", "127 (InGa2) 1.90 2.06 4.71 4.47 4.88 4.72 0.15", "128 (In3Ga) 1.82 2.39 -2.27 -2.17 -2.32 -2.27 0.76", "129 (In4) 2.07 2.34 2.50 2.39 2.62 2.48 0.56", "130 (In3Ga) 1.95 2.39 2.63 2.48 2.71 2.62 0.59", "131 (In3Ga) 1.82 2.38 2.89 2.76 -3.04 2.88 0.99", "132 (In2Ga2) 1.90 2.33 2.28 2.08 2.37 2.26 0.87", "133 (In2Ga) 1.86 2.19 5.45 5.02 5.74 5.45 0.85", "134 (In3Ga) 1.93 2.29 1.90 1.84 1.91 1.89 0.81", "135 (In4) 2.13 2.25 -2.37 -2.24 -2.46 -2.38 0.79", "136 (In3Ga) 1.90 2.45 1.62 1.59 1.59 1.63 0.70", "137 (In2Ga) 1.84 2.13 3.72 3.40 3.98 3.73 0.76", "138 (In2Ga2) 2.00 2.17 2.56 2.43 2.63 2.54 0.59", "139 (In3Ga) 1.87 2.64 3.25 3.10 3.35 3.26 0.71", "140 (In2Ga) 1.81 2.27 2.43 2.22 2.59 2.44 0.79", "141 (In3Ga) 1.94 2.44 3.56 3.44 3.61 3.56 0.68", "142 (In3Ga) 2.07 2.27 -3.42 -3.17 -3.61 -3.38 0.26", "143 (In3Ga) 1.93 2.45 3.50 3.39 3.61 3.49 0.27", "144 (In3Ga) 1.88 2.35 3.38 3.22 3.44 3.38 0.29", "145 (In3Ga) 2.06 2.13 1.27 1.22 1.31 1.25 0.28", "146 (In2Ga) 1.86 2.14 3.03 2.84 3.14 3.04 0.53", "147 (In2Ga2) 2.00 2.19 -2.52 -2.38 -2.60 -2.51 0.86", "148 (In2Ga2) 1.90 2.29 3.27 3.10 3.41 3.29 0.59", "149 (In4) 2.08 2.40 2.43 2.19 2.62 2.42 0.85", "150 (In4) 2.12 2.25 1.91 1.91 -1.95 1.91 0.98", "151 (In3Ga) 1.92 2.25 -3.03 -2.91 -3.10 -3.03 0.29", "152 (In2Ga2) 1.84 2.59 4.00 3.81 4.14 4.02 0.61", "153 (In3Ga) 1.88 2.50 -1.65 -1.53 -1.74 -1.66 0.69", "154 (In2Ga2) 1.86 2.45 4.53 4.32 4.65 4.55 0.74", "155 (In2Ga2) 1.86 2.44 2.59 2.39 2.72 2.57 0.71", "156 (In2Ga) 1.86 2.14 5.76 5.31 6.02 5.76 0.39", "157 (InGa2) 1.83 2.12 5.79 5.41 6.02 5.79 0.43", "158 (In3Ga) 1.83 2.60 -3.42 -3.25 -3.56 -3.42 0.41", "159 (InGa2) 1.87 2.17 -4.50 -4.26 -4.70 -4.51 0.96", "160 (In3Ga) 2.04 2.24 2.29 2.18 2.39 2.29 0.94", "161 (In2Ga2) 1.89 2.23 -1.56 -1.44 -1.63 -1.57 0.63", "162 (In3) 2.08 2.26 5.23 4.92 5.47 5.22 0.42", "163 (InGa2) 1.91 2.16 3.92 3.71 4.07 3.93 0.58", "164 (In2Ga) 1.84 2.21 6.07 5.67 6.29 6.08 0.39", "165 (In3Ga) 1.94 2.24 2.41 2.32 2.47 2.40 0.57", "166 (In3) 2.05 2.12 5.21 4.74 5.51 5.21 0.09", "167 (In3Ga) 1.90 2.52 -2.60 -2.49 -2.72 -2.61 0.37", "168 (In5) 2.23 2.39 -2.27 -2.14 -2.41 -2.27 0.61", "169 (In3Ga) 1.83 2.60 -3.93 -3.72 -4.08 -3.94 0.75", "170 (InGa2) 1.92 2.13 -3.49 -3.36 -3.58 -3.50 0.85", "171 (In2Ga) 1.86 2.12 3.10 2.80 3.32 3.10 0.58", "172 (In3) 2.02 2.14 6.22 5.79 6.51 6.21 0.20", "173 (In2Ga) 1.95 2.25 -5.67 -5.44 -5.88 -5.64 0.59", "174 (InGa2) 1.84 2.23 6.03 5.74 6.18 6.04 0.23", "175 (In2Ga) 1.81 2.14 5.84 5.49 6.08 5.84 0.57", "176 (In2Ga) 1.85 2.15 5.92 5.62 6.13 5.93 0.08", "177 (In3Ga) 1.95 2.18 -1.76 -1.76 -1.73 -1.76 0.66", "178 (In3) 2.05 2.15 4.46 4.23 4.62 4.46 0.34", "179 (In2Ga) 1.86 2.12 5.27 4.85 5.54 5.27 0.47"], "mean_size_of_C_Q_MHz": {"all": {"r²SCAN": 3.39, "LAK": 3.18, "HSE06": 3.53, "semicore r²SCAN": 3.39}, "the 45 with 3 metals": {"r²SCAN": 4.65, "LAK": 4.35, "HSE06": 4.86, "semicore r²SCAN": 4.65}, "the 61 with 4 metals": {"r²SCAN": 2.52, "LAK": 2.39, "HSE06": 2.62, "semicore r²SCAN": 2.52}}}, "run_times": ["r²SCAN ground state, with core levels and field gradients, in VASP (180 atoms): 943 s on 16 vCPUs (AMD EPYC).", "LAK ground state, with core levels and field gradients, in VASP (180 atoms): 890 s on 16 vCPUs (Intel Xeon).", "HSE06 ground state, with core levels and field gradients, in VASP (180 atoms): 3,701 s on 16 vCPUs (Intel Xeon).", "semicore r²SCAN ground state, with core levels and field gradients, in VASP (180 atoms): 2,343 s on 16 vCPUs (Intel Xeon)."]}